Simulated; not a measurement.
{"formula": "Cs2BiPuO6", "space_group": "Fm-3m", "property": "orbital make-up of the electronic states", "method": {"name": "r²SCAN+U (U = 1 eV on Pu), with Löwdin's projections of the states", "program": "dft", "known_error": "We haven't tested it with a U on an f shell, and without a U another choice of orbitals often changes a share by 10 to 60% of itself, and typically moves a centre by 0.1 eV, or by 0.3 for an early metal's d and 0.7 for a metal's p."}, "notes": ["The DFT code projects the states on free atoms' orbitals, made orthogonal by Löwdin's method, and our own script averages over energy, so counts and shares are approximate.", "A shell's centre is the mean energy of the middle 80% of its filled states, over all its element's atoms, and its marks are the means around their 10% and 90% points. Its count includes its share of the bonds, so a formally empty shell has one too.", "What a shell has below the lowest energy that is counted, as in the 2s bands of N, O and F, is left out, so its count can be short.", "Energies are from the valence-band top, and states are counted down to −12 eV, or −17 for Cs 5p and Bi 6s. A shell may have gaps between its marks, so its centre is a mean and needn't be a level. Weight in a distant band can pull a mark far out, and the centre too.", "The U lowers the filled states of the shell that it acts on and raises the empty ones, so these figures depend on its size.", "In reality the 5f states of Pu are much changed by spin–orbit coupling and by correlation, which are left out, so their figures are only a rough guide.", "The shares of the highest filled and the lowest empty state are means over any states that are degenerate with them. Those within 0.3 eV can differ, since a flatter band nearby can outweigh that state.", "The rest of the states lies in shells that aren't named, such as most elements' outer s, or in no orbital, as between the atoms. Most metals' empty p shells aren't projected on, so their neighbours' counts and shares take in part of that weight.", "The empty d shell of Cs isn't projected on, so the other atoms' shares take in part of that weight.", "The d shell of Pu is wide enough to take in part of the neighbours' states, so its weight in the filled states can be too high.", "These states are calculated without spin–orbit coupling, which would split Bi 6p and Cs 5p.", "The remaining notes are on the crystal's structure and ground state.", "With spin–orbit coupling a gap in r²SCAN+U is usually too narrow, so it needn't be nearer the real one than the gap without.", "r²SCAN+U can choose the wrong magnetic order, or give one to a crystal that really has none."], "caution": "The crystal's structure or ground state is in some doubt; see the notes after the results.", "values": {"filled_shells": {"Cs 5p": {"electrons_per_atom": 5.9, "centre_eV": -6.21, "lower_mark_eV": -6.6, "upper_mark_eV": -4.0}, "Bi 6s": {"electrons_per_atom": 1.8, "centre_eV": -8.63, "lower_mark_eV": -10.9, "upper_mark_eV": -1.7}, "Bi 6p": {"electrons_per_atom": 1.3, "centre_eV": -3.6, "lower_mark_eV": -5.6, "upper_mark_eV": -1.5}, "Pu 6d": {"electrons_per_atom": 1.7, "centre_eV": -3.29, "lower_mark_eV": -6.5, "upper_mark_eV": -2.2}, "Pu 5f": {"electrons_per_atom": 4.7, "centre_eV": -2.01, "lower_mark_eV": -3.1, "upper_mark_eV": -0.9}, "O 2p": {"electrons_per_atom": 4.7, "centre_eV": -1.92, "lower_mark_eV": -4.2, "upper_mark_eV": -0.5}}, "shares_within_0.3_eV_of_the_valence_band_top_percent": {"O 2p": 62, "Pu 5f": 20, "Bi 6s": 8, "Bi 6p": 1, "the rest": 9}, "shares_within_0.3_eV_of_the_conduction_band_bottom_percent": {"Pu 5f": 71, "O 2p": 21, "Bi 6p": 4, "the rest": 5}, "shares_of_the_highest_filled_state_percent": {"O 2p": 62, "Pu 5f": 15, "Bi 6s": 12, "Bi 6p": 1, "the rest": 10}, "shares_of_the_lowest_empty_state_percent": {"Pu 5f": 63, "O 2p": 16, "Bi 6p": 14, "the rest": 8}}, "structure": {"cell": {"a": 8.824}, "sites": [["Cs", "8c", 0.25, 0.25, 0.25], ["Bi", "4a", 0, 0, 0], ["Pu", "4b", 0.5, 0.5, 0.5], ["O", "24e", 0.2701, 0, 0]], "relaxed_in": "r²SCAN+U (U = 1 eV on Pu)", "starting_structure": "a calculated one from the Alexandria database"}, "ground_state": {"method": "r²SCAN+U", "program": "dft", "energy_above_hull_meV_per_atom": 62, "magnetic_order": "antiferromagnetic"}, "notes_on_the_results": {"notes": ["The highest energy at which Cs 5p holds most of the states is −5.85 eV, and the next band begins 1.40 eV above that.", "The remaining notes are on the crystal's structure and ground state.", "The ground state's moments on plutonium are the spins alone, without the orbital moments that spin–orbit coupling brings. The real moments on plutonium, and their order, may be quite different, or they may vanish.", "The electrons with a U may settle in several states, and this is the lowest that a search found in this cell."]}, "run_times": {"this_property": ["r²SCAN+U single point with density of states (20 atoms, 5×5×5 k-mesh, 11×11×11 k-mesh for the density of states, spin-polarised): 69 s on 16 vCPUs (Intel Xeon)."]}}